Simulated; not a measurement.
{"material": "amorphous Hf₆₉Al₂₆Y₅ oxide", "family": "amorphous high-κ oxides", "design": {"base": "Hf", "second": "Y", "second_percent": 5, "third": "Al", "third_percent": 26, "fourth": null, "fourth_percent": 0, "nitrogen": 0}, "nominal_atomic_percent": {"Al": 9.14, "Hf": 24.25, "O": 64.85, "Y": 1.76}, "method": "One cell of this glass, which learned potentials quenched from the melt and DFT then relaxed. One cell's values scatter about the glass's. Springs kept the hot anions from pairing. So fast a quench leaves more disorder than a real glass has, and the composition may really crystallise or unmix. VASP then calculated the cells in r²SCAN+rVV10 at one k-point, without spin. A cell counts as relaxed if no force is over 0.15 eV/Å. A learned potential proposes how the ions follow a strain or a field, and directions in which it slides are pinned. That can leave one cell's modulus a fifth too high. The moduli are Voigt's averages, an upper bound. Neighbours are counted within 1.32 times the cation's usual distance to its three nearest anions, and their means are over the cations. The mean bond length averages each kind of bond's median. The formation energy is from the elements' crystals and molecules, whose runs had their own cutoff and k-meshes, with no correction. The electrons' responses are plain r²SCAN's. The spectrum is of independent electrons on a finer mesh, with the empty bands raised by HSE06's shift. Tauc's line is fitted where α is 30,000 to 200,000 per cm, and no gap is given where it ends well below the cells' lowest transitions. The index is at 633 nm, from ε∞ in a finite field, with that spectrum's dispersion.", "check_against_measurements": {"summary": "Against measurements on dense films and bulk glasses of oxides and oxynitrides, this method's mean error, and its root-mean-square error in a change, were: density 1% low and 5% (45 cases); Young's modulus 18% low and 21% (29 cases); index 1% high and 3% (34 cases); dielectric constant κ 3% low and 37% (76 cases); Tauc gap 13% low and 23% (31 cases, and 1 with no value). Over amorphous materials of all sorts, they were 1% high and 2% for 50 bond lengths, and 1% high and 13% for 53 coordination numbers. No formation energy or thermal conductivity was compared.", "properties": {"density": {"bar": "met", "least_change_taken_as_resolved": "12%"}, "Young's modulus": {"bar": "missed, with an error in a change of 21% (23% among films), against a bar of 11% and 64% for predicting no change", "least_change_taken_as_resolved": "26%"}, "refractive index": {"bar": "missed, with an error in a change of 4.1% among films, against a bar of 3.5% and 19% for predicting no change", "least_change_taken_as_resolved": "7%"}, "dielectric constant κ": {"bar": "missed, with an error in a change of 37% (45% among films), against a bar of 15% and 90% for predicting no change", "least_change_taken_as_resolved": "57%"}, "Tauc gap": {"bar": "missed, with an error in a change of 23%, against a bar of 9% and 39% for predicting no change", "least_change_taken_as_resolved": "26%"}, "mean bond length": {"bar": "missed, with an error in a change of 2.7% among films, against a bar of 2% and 22% for predicting no change", "least_change_taken_as_resolved": "4%"}, "mean coordination number": {"bar": "missed, with an error in a change of 13% (15% among films), against a bar of 10% and 69% for predicting no change", "least_change_taken_as_resolved": "17%"}}}, "atoms_in_the_cell": {"Al": 9, "Hf": 24, "O": 63, "Y": 1}, "density_g_per_cm3": 8.345, "youngs_modulus_gpa": 198.304, "mean_coordination": 6.206, "mean_bond_length_angstrom": 2.071, "formation_energy_ev_per_atom": -3.653, "static_dielectric_constant": 16.158, "refractive_index": 2.025, "tauc_gap_ev": 5.559, "bulk_modulus_gpa": 179.698, "shear_modulus_gpa": 75.339, "electronic_dielectric_constant": 3.996, "hse06_gap_between_levels_at_gamma_ev": 5.613, "failures": [], "structure_from_the_learned_potential": {"cubic_cell_side_angstrom": 10.398, "positions_angstrom": {"Al": [[5.409, 3.259, 2.682], [1.125, 10.002, 7.76], [8.504, 9.947, 4.857], [1.09, 0.867, 5.143], [4.99, 4.208, 8.982], [9.603, 7.599, 8.702], [3.301, 0.79, 2.635], [3.351, 8.443, 0.797], [2.759, 2.807, 0.707]], "Hf": [[0.196, 2.579, 8.19], [0.747, 5.838, 0.864], [0.101, 7.783, 5.8], [3.186, 9.152, 5.156], [0.76, 8.605, 2.677], [8.572, 5.603, 3.232], [4.549, 9.642, 8.094], [7.322, 7.307, 6.052], [3.156, 1.93, 8.168], [8.154, 4.562, 7.841], [0.502, 3.176, 2.667], [3.063, 6.116, 3.503], [8.398, 8.123, 0.958], [0.519, 0.556, 0.473], [5.709, 7.095, 8.984], [8.042, 0.084, 8.243], [5.502, 1.4, 5.666], [5.912, 0.511, 0.418], [2.545, 6.65, 8.019], [5.707, 8.896, 3.059], [8.664, 2.514, 5.413], [1.46, 4.314, 5.677], [5.847, 5.965, 1.477], [5.314, 4.67, 5.966]], "O": [[9.75, 6.882, 10.249], [7.05, 8.814, 4.578], [9.82, 8.932, 4.132], [7.344, 1.026, 4.868], [7.113, 6.769, 10.355], [1.727, 7.711, 4.35], [9.782, 1.978, 1.4], [4.742, 2.924, 7.128], [9.883, 7.052, 2.278], [8.905, 6.557, 7.48], [4.735, 7.619, 1.669], [4.952, 5.539, 10.172], [7.196, 3.611, 6.294], [4.224, 5.495, 7.804], [3.77, 3.234, 9.716], [9.424, 3.831, 9.262], [1.228, 9.59, 5.982], [9.62, 4.635, 1.661], [1.8, 9.382, 0.969], [4.449, 4.946, 2.59], [10.279, 0.39, 8.896], [8.529, 8.83, 9.33], [6.298, 0.366, 7.249], [5.38, 3.085, 4.469], [1.579, 2.118, 9.712], [4.226, 10.018, 1.563], [4.681, 0.107, 4.05], [4.263, 7.772, 4.152], [2.615, 10.283, 8.618], [8.859, 1.731, 7.349], [7.625, 1.103, 9.889], [5.916, 9.146, 9.563], [6.568, 5.813, 7.459], [6.346, 2.086, 1.621], [4.678, 0.969, 9.27], [9.064, 6.55, 4.945], [9.204, 3.702, 3.908], [1.252, 6.187, 6.477], [1.809, 1.536, 1.775], [1.988, 3.598, 7.498], [5.89, 8.17, 7.215], [6.966, 9.557, 1.626], [1.739, 4.092, 1.314], [1.291, 5.053, 3.69], [3.336, 8.241, 6.91], [2.173, 7.083, 1.779], [3.716, 7.91, 9.45], [9.756, 9.582, 1.457], [6.451, 5.922, 4.855], [0.679, 8.218, 7.968], [3.422, 5.033, 5.222], [7.284, 7.112, 2.486], [9.942, 3.851, 6.564], [8.769, 9.093, 6.502], [6.756, 3.859, 9.176], [1.392, 2.556, 4.503], [1.301, 1.323, 6.934], [2.083, 10.364, 3.768], [3.935, 2.392, 2.104], [3.826, 0.456, 6.415], [1.652, 5.86, 9.527], [6.978, 4.443, 2.262], [9.772, 0.916, 4.803]], "Y": [[8.053, 3.119, 0.593]]}}, "structure_relaxed_by_dft": {"cubic_cell_side_angstrom": 10.382, "positions_angstrom": {"Al": [[5.393, 3.259, 2.683], [1.122, 9.992, 7.747], [8.491, 9.935, 4.838], [1.097, 0.872, 5.135], [4.983, 4.169, 8.923], [9.585, 7.593, 8.696], [3.3, 0.784, 2.631], [3.337, 8.417, 0.79], [2.755, 2.802, 0.708]], "Hf": [[0.209, 2.602, 8.184], [0.729, 5.821, 0.872], [0.111, 7.774, 5.799], [3.188, 9.137, 5.151], [0.758, 8.591, 2.677], [8.54, 5.599, 3.247], [4.547, 9.621, 8.089], [7.319, 7.304, 6.037], [3.15, 1.917, 8.157], [8.146, 4.543, 7.817], [0.486, 3.162, 2.658], [3.06, 6.111, 3.487], [8.386, 8.114, 0.969], [0.517, 0.547, 0.466], [5.71, 7.064, 8.964], [8.044, 0.089, 8.222], [5.506, 1.414, 5.678], [5.912, 0.504, 0.413], [2.541, 6.642, 8.015], [5.696, 8.869, 3.049], [8.66, 2.508, 5.406], [1.452, 4.323, 5.655], [5.834, 5.946, 1.461], [5.305, 4.673, 5.946]], "O": [[9.742, 6.886, 10.243], [7.048, 8.795, 4.568], [9.805, 8.916, 4.131], [7.332, 1.02, 4.86], [7.114, 6.752, 10.342], [1.735, 7.701, 4.344], [9.764, 1.971, 1.387], [4.752, 2.954, 7.16], [9.859, 7.04, 2.286], [8.89, 6.558, 7.473], [4.71, 7.586, 1.662], [4.96, 5.504, 10.132], [7.168, 3.579, 6.271], [4.219, 5.501, 7.769], [3.765, 3.223, 9.707], [9.42, 3.843, 9.256], [1.236, 9.58, 5.97], [9.587, 4.624, 1.664], [1.8, 9.37, 0.969], [4.429, 4.924, 2.575], [10.258, 0.386, 8.873], [8.512, 8.823, 9.325], [6.29, 0.368, 7.25], [5.342, 3.085, 4.472], [1.579, 2.114, 9.699], [4.223, 9.986, 1.572], [4.683, 0.102, 4.054], [4.266, 7.75, 4.147], [2.606, 10.262, 8.616], [8.849, 1.757, 7.347], [7.612, 1.103, 9.869], [5.899, 9.118, 9.56], [6.562, 5.795, 7.427], [6.329, 2.073, 1.63], [4.672, 0.963, 9.258], [9.059, 6.552, 4.94], [9.19, 3.705, 3.905], [1.254, 6.183, 6.468], [1.8, 1.526, 1.77], [1.99, 3.592, 7.47], [5.89, 8.16, 7.204], [6.955, 9.538, 1.623], [1.731, 4.083, 1.318], [1.267, 5.062, 3.678], [3.336, 8.231, 6.897], [2.161, 7.076, 1.771], [3.711, 7.884, 9.432], [9.741, 9.577, 1.469], [6.478, 5.894, 4.828], [0.676, 8.213, 7.958], [3.409, 5.037, 5.203], [7.257, 7.101, 2.479], [9.918, 3.86, 6.549], [8.756, 9.094, 6.493], [6.752, 3.842, 9.142], [1.389, 2.555, 4.493], [1.301, 1.323, 6.929], [2.084, 10.358, 3.765], [3.923, 2.383, 2.105], [3.824, 0.476, 6.418], [1.642, 5.85, 9.515], [6.947, 4.424, 2.272], [9.762, 0.916, 4.791]], "Y": [[8.033, 3.116, 0.593]]}}, "run_times": ["melt and quench on the learned potential PET-MAD-S 1.6 (with VASP's single points, to correct its pressure), 6 runs (97 to 102 atoms): 5,401 to 6,497 s each on 4 vCPUs (AMD EPYC).", "r²SCAN+rVV10 relaxation in VASP, 6 runs (97 to 102 atoms): 341 to 660 s each on 16 vCPUs (AMD EPYC, Intel Xeon).", "r²SCAN response to a field in VASP, 4 runs (97 to 102 atoms): 774 to 1,700 s each on 16 vCPUs (AMD EPYC, Intel Xeon).", "r²SCAN+rVV10 force constants in VASP, 4 runs (97 to 102 atoms): 429 to 878 s each on 16 vCPUs (AMD EPYC).", "r²SCAN+rVV10 elastic constants in VASP, 6 runs (97 to 102 atoms): 644 to 1,321 s each on 16 vCPUs (AMD EPYC, Intel Xeon).", "HSE06 levels in VASP, 4 runs (97 to 102 atoms): 141 to 222 s each on 16 vCPUs (AMD EPYC, Intel Xeon).", "r²SCAN optical spectrum in VASP, 4 runs (97 to 102 atoms): 385 to 1,108 s each on 16 vCPUs (AMD EPYC, Intel Xeon)."]}